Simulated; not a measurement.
{"formula": "C12H8Cl2N2O2Os", "space_group": "Pc", "property": "spin–orbit splittings at the band edges", "method": {"name": "r²SCAN with spin–orbit coupling", "program": "dft", "known_error": "In our tests on 11 semiconductors with no atom heavier than tellurium, r²SCAN's split-off energies were typically 5% under the measured ones (in Carrier and Wei, arXiv:cond-mat/0403409), while its gaps are usually too narrow, and its spin splittings have had only one test against measurement (Sakano et al., arXiv:1205.3005)."}, "notes": ["The bands, and so the gap, were made self-consistent with spin–orbit coupling, with no atom moved.", "Coordinates of k are in the reciprocal axes of the conventional cell.", "The remaining notes are on the crystal's structure and ground state.", "In a crystal of molecules, the gap in r²SCAN+rVV10 was typically 35 to 45% narrower than by G₀W₀ in our tests."], "caution": "Some of these results are doubtful; see the notes after them.", "structure": {"cell": {"a": 8.1, "b": 6.789, "c": 12.966, "beta": 113.48}, "sites": [["N", "2a", 0, 0.0604, 0], ["N", "2a", 0.0127, 0.3949, 0.8987], ["H", "2a", 0.1355, 0.1698, 0.6045], ["H", "2a", 0.165, 0.3873, 0.3664], ["H", "2a", 0.55, 0.1148, 0.8725], ["H", "2a", 0.5602, 0.3808, 0.8019], ["H", "2a", 0.5596, 0.1941, 0.4717], ["H", "2a", 0.5928, 0.3064, 0.2196], ["H", "2a", 0.8614, 0.3414, 0.5929], ["H", "2a", 0.9057, 0.1878, 0.2492], ["Os", "2a", 0.231, 0.2175, 0.0056], ["C", "2a", 0.0046, 0.109, 0.5543], ["C", "2a", 0.03, 0.4357, 0.351], ["C", "2a", 0.3971, 0.0388, 0.0993], ["C", "2a", 0.4174, 0.3721, 1.0017], ["C", "2a", 0.6788, 0.052, 0.9251], ["C", "2a", 0.6841, 0.1229, 0.4813], ["C", "2a", 0.6931, 0.4334, 0.8156], ["C", "2a", 0.7121, 0.3902, 0.268], ["C", "2a", 0.8389, 0.1421, 0.9361], ["C", "2a", 0.8458, 0.3278, 0.881], ["C", "2a", 0.8496, 0.2045, 0.5476], ["C", "2a", 0.8826, 0.3243, 0.2845], ["O", "2a", 0.4967, 0.076, 0.6566], ["O", "2a", 0.5334, 0.4684, 0.9996], ["Cl", "2a", 0.2025, 0.0428, 0.8379], ["Cl", "2a", 0.2103, 0.4064, 0.1573]], "relaxed_in": "r²SCAN+rVV10", "starting_structure": "a measured one from the Crystallography Open Database"}, "values": {"r²SCAN_gap_without_the_coupling_eV": 2.16, "r²SCAN_gap_with_the_coupling_eV": 2.09, "valence_top_at": "near k = (0, 0.08, 0)", "conduction_bottom_at": "zone-boundary point k = (0.5, 0.5, 0)", "valence_spin_splitting_meV": 12, "valence_spin_splitting_coefficient_α_eV_Å": 0.08, "conduction_spin_splitting_meV": 0, "conduction_spin_splitting_coefficient_α_eV_Å": "under 0.05"}, "ground_state": {"method": "r²SCAN+rVV10", "program": "dft", "energy_above_hull_meV_per_atom": 218, "magnetic_order": "none"}, "notes_on_the_results": {"notes": ["Without the coupling, the valence edge at Γ has three levels within 168 meV. With it, the second pair of levels there lies 102 meV lower than the first, and the third 309 meV lower. The closest fit to one threefold level has a split-off energy of 229 meV. That doesn't count as a value, since without the coupling another level lies only 118 meV beyond them, and may be among those pairs.", "Without the coupling, the conduction edge isn't a threefold level that lies clear of the other bands, so it gets no split-off energy.", "Spins at the valence edge: the band's two branches lie 12 meV apart. The edge lies 0.077 Å⁻¹ from Γ, where time reversal makes them meet, and 1.8 meV higher than the band there. Near Γ they part by 2αk, with a linear coefficient α of 0.08 eV Å along [0 1 0], under 0.05 roughly along [1 0 −1], and next to nothing at right angles to both. The spins keep mostly to one axis, roughly along [1 0 3]. Their component along it makes up 91% of their squared length, with each direction of k weighted by its splitting squared. Rashba's pattern makes up 73% of the spins' squared length, with the same weights.", "Spins at the conduction edge: the band's two branches lie within 1 meV of each other. Near the zone-boundary point k = (0.5, 0.5, 0) they have no splitting that is linear in k, or one with a coefficient under 0.05 eV Å. The fit gives about 0.034, which is too small to be resolved here."]}, "run_times": {"this_property": ["r²SCAN single point, 2 runs (54 atoms): 9 s (18 k-points) and 31 s (60 k-points) on 16 vCPUs.", "r²SCAN single point with band energies, 2 runs (54 atoms, 18 k-points): 30 s (bands at 33 k-points) and 32 s (bands at 45 k-points) on 16 vCPUs (Intel Xeon).", "r²SCAN+SOC single point with band energies (54 atoms, 18 k-points, with a search for the band edges over many further k-points): 3.4 min on 16 vCPUs (Intel Xeon).", "Together these used 82 vCPU-minutes."]}}